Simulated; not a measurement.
{"property": "binding of a point defect to a dislocation", "host": "Si", "host_structure": "diamond-cubic", "dislocation": "Lomer edge dislocation", "burgers_vector": "1/2⟨110⟩, 3.85 Å long", "line": "⟨110⟩", "glide_plane": "{001}", "form": "5/7 ring (rings as seen along the line)", "defect": "interstitial Mg", "series": ["Interstitials at the Lomer edge dislocation in Si, by defect", "Interstitial Mg at the dislocations of Si, by dislocation", "Interstitial Mg at the Lomer edge dislocation in diamond-cubic elements, by host"], "definition": "The defect's energy in the perfect crystal less that at its best place found at the core, each over the same cell without it, so that a positive value means attraction. The defect is defined by the atoms added and removed, and may take any shape. The main value has the Fermi level at the middle of each method's own gap, and on each side the charge that HSE06 makes stable there, among those found. The cores' own bands keep their filling.", "cell": "A periodic cell of 560 atoms, 15.4 Å long along the line, has two straight dislocations of opposite sign. Each lies 19 Å from the nearest other, and the cell was strained to cancel its mean stress, except along the line. One dislocation takes the defect.", "method": "Plane-wave PAW DFT in our DFT code, at 0 K, with no vibrations or spin–orbit coupling. Every run has a cutoff of 330 eV (the middle of its fade, and below the program's default for many elements) and Gaussian smearing of 0.01 eV. r²SCAN relaxed the structures, at its own lattice. The values in HSE06 and a dielectric-dependent r²SCAN hybrid (8.5% exact exchange, which is 1/ε∞ in r²SCAN) are single points on those. Each supercell's energy follows our DFT code's search for lower electronic states, magnetic ones included. The reference is a perfect supercell of 576 atoms with the same length along the line. Forces are under 0.02 eV/Å, at the k-point (¼, ¼, ¼). Charged cells have Kumagai and Oba's correction, with r²SCAN's static permittivity (a mean of 11.7), and the two cells are aligned by the potential at the atoms farthest from the cores. A charge counts only where our own test finds its carriers bound to the defect, and not spread through the cell or along a core. A carrier that only a hybrid's own relaxation would trap is missed.", "search": "At the core the learned potential PET-MAD made 96 relaxations, from unlike hollows and other places and from random leaps. At each charge of the main search another learned potential relaxed 76 starts. In 136 more in all, the interstitial had changed places with a near atom. DFT relaxed 10 structures: the lowest of those, and at other charges its own lowest. The perfect crystal was searched likewise, with 3 in DFT.", "known_errors": "This kind of calculation missed its small check against measurements. In Si, r²SCAN binds neutral O 44% and neutral B 90% more strongly than measured, and neutral Au 53% more weakly, though measurements average over sites. A weaker check of sites, mostly against images of nitride alloys, passed with 9 of 10: in eight cases in GaN, AlN and diamond (four from one experiment) r²SCAN puts the solute on the observed side of the core, as its size alone would, and in GaN it picks the dislocation that gathers more Al, but not the one that gathers more Mg. Binding energies in other hosts, and the charge levels, are unchecked. In 15 repeats, a cell with 1.8 times the atoms changed r²SCAN's binding by 0.025 eV (3%) on average, and by up to 0.08 eV (20%) for a charged dopant in GaAs. In 5, a longer line changed it by 0.016 eV (1%) on average. In 29 random cases, two searches from different seeds, one twice as wide and neither with exchanges of atoms, gave main values within 0.05 eV in 25. For a vacancy and an interstitial in SiC they differed by 0.6 and 0.7 eV (19 and 66%). In 6 cases the energy at some charge differed by over 0.1 eV, so the other charges and the levels are less sure. On 67 bindings in 14 semiconductors, r²SCAN in VASP differed by 0.024 eV (2%) on average, and at most by 0.18 eV (43%), for Cu in InP. That leaves out five in which VASP ended in another spin state, and those in which it gave no value. In 58 tests of r²SCAN, PBEsol and RPBE on small cells, these settings gave forces within 0.5% of those at 600 eV with the default cores.", "doubts": ["Some of these results are doubtful; see the notes after them."], "charge": {"at_the_core": 1, "in_the_perfect_crystal": 2}, "binding_energy_eV": {"r²SCAN": 1.07, "HSE06": 0.95, "dielectric-dependent r²SCAN hybrid": 1.0}, "agreement": "All find attraction. They span 0.12 eV, or 12% of their mean size.", "by_charge": {"+2": {"r²SCAN at the core": "11 Si at 2.76–3.41 Å, 0.0 μB", "r²SCAN in the perfect crystal": "10 Si at 2.50–2.78 Å, 0.0 μB", "binding_eV": {"r²SCAN": 0.84, "HSE06": 0.78}}, "+1": {"r²SCAN at the core": "11 Si at 2.76–3.41 Å, 1.0 μB", "r²SCAN in the perfect crystal": "10 Si at 2.50–2.78 Å, 0.9 μB", "binding_eV": {"r²SCAN": 1.27, "HSE06": 1.3}}, "0": {"r²SCAN at the core": "11 Si at 2.76–3.40 Å, 0.0 μB", "r²SCAN in the perfect crystal": "leaves electrons in a band"}, "−2": {"r²SCAN at the core": "leaves electrons in a band", "r²SCAN in the perfect crystal": "not calculated"}}, "charge_levels": {"about": "Transitions between the charges that count, in eV above the perfect crystal's valence edge, so with no shallow, hydrogen-like ones. HSE06 has only the charges that r²SCAN makes stable in or near its gap, at the core or in the crystal. The core's are given only within the window in which the clean core stays neutral, as judged by the clean array's bands and by opening a bond to trap two carriers.", "r²SCAN": {"crystal's_gap": 0.77, "in_the_perfect_crystal": {"+2/+1": 0.58}, "window": [0.21, 0.54], "at_the_core": {"+1/0": 0.4}, "binding_eV_with_the_Fermi_level_at_the_window's_ends": [0.89, 1.37]}, "HSE06": {"crystal's_gap": 1.15, "in_the_perfect_crystal": {"+2/+1": 0.92}, "window": [0.23, 0.93], "at_the_core": {"+2/+1": 0.41, "+1/0": 0.72}, "binding_eV_with_the_Fermi_level_at_the_window's_ends": [0.78, 1.51]}}, "by_place": {"about": "r²SCAN's binding at each unlike place that it relaxed, with the charge +2 there and in the perfect crystal. ", "columns": ["x from the core's middle (Å)", "y", "the clean site's volume (% over the crystal's)", "nearest atoms", "binding (eV)"], "rows": [[0.0, -1.2, 9.2, "11 Si at 2.76–3.41 Å", 0.84], [0.0, -0.3, 5.0, "13 Si at 2.81–3.32 Å", 0.84], [-2.0, -4.5, 10.6, "10 Si at 2.57–3.00 Å", 0.23], [4.4, -0.6, 4.6, "10 Si at 2.52–2.97 Å", 0.17]]}, "structures_in_r²SCAN": {"about": "Of the main states. Atoms are given in Å from the guest, with z along the line, and at the core y normal to {001}. The crystal's nearest neighbours are 2.36 Å apart. An interstitial's clean site is the six nearest atoms of the clean cell. A Löwdin charge depends on its basis, and suits only a comparison of the two places.", "clean_core": {"period_ang": 3.85, "in_7.70_ang_of_line": {"rings_of_3_4_5_or_7_atoms": {"5": 4, "7": 4}, "atoms_without_their_four_usual_neighbours": {}}, "shortest_and_longest_bonds_ang": {"Si–Si": [2.27, 2.56]}, "least_and_greatest_bond_angle_deg": [96, 129]}, "at_the_core": {"ang_from_the_core's_middle": 1.2, "side": "away from the extra half-plane (stretched)", "clean_site's_Voronoi_volume_percent_over_the_crystal's": 9.2, "electron's_potential_energy_at_the_clean_site_over_the_far_atoms'_eV": -0.26, "nearest_atoms": "11 Si at 2.76–3.41 Å", "host_atoms_that_moved_over_0.3_bonds": 0, "Lowdin_charge_e": 1.43, "moment_added_to_the_cell_muB": 1.0, "guest's_Hirshfeld_moment_muB": 0.12, "charge_correction_eV": 0.07, "atoms": ["Mg 0.00 0.00 0.00", "Si 0.00 -1.96 1.95", "Si 0.00 -1.96 -1.95", "Si -1.23 2.50 0.00", "Si 1.23 2.50 0.00", "Si -2.71 0.67 0.00", "Si 2.72 0.67 0.00", "Si -2.28 -0.70 1.94", "Si -2.28 -0.70 -1.94", "Si 2.29 -0.70 1.94", "Si 2.29 -0.70 -1.94", "Si 0.00 -3.41 0.00"]}, "in_the_perfect_crystal": {"nearest_atoms": "10 Si at 2.50–2.78 Å", "host_atoms_that_moved_over_0.3_bonds": 0, "Lowdin_charge_e": 1.61, "moment_added_to_the_cell_muB": 0.0, "charge_correction_eV": 0.27, "atoms": ["Mg 0.00 0.00 0.00", "Si 1.18 -0.84 2.04", "Si 1.18 -0.84 -2.04", "Si 0.00 2.50 0.00", "Si -2.36 -0.84 0.00", "Si -2.27 1.60 0.00", "Si -1.13 -1.61 1.96", "Si 1.14 1.60 1.96", "Si 1.14 1.60 -1.96", "Si -1.13 -1.61 -1.96", "Si 2.27 -1.61 0.00"]}}, "notes_on_the_results": {"doubts": ["So whatever happens over about 5 Å from a core may owe more to the cell than to a lone dislocation."]}, "run_times": ["r²SCAN relaxation of the host alone in the dipole's cell, with a search for lower electronic states, in our DFT code (560 atoms): 302 s on 32 vCPUs (AMD EPYC).", "a search of a defect's sites and shapes, with the learned potential PET-MAD, 2 runs (560 to 576 atoms): 334 to 344 s each on 16 vCPUs (AMD EPYC).", "r²SCAN relaxation of the defect in the dipole's cell, with a search for lower electronic states, in our DFT code, 10 runs (561 atoms): 346 to 1,015 s each on 32 vCPUs (AMD EPYC, Intel Xeon).", "relaxations with a learned potential, and not DFT, 12 runs (561 to 577 atoms): 4 to 16 s each on one shared H100.", "HSE06 single point of the defect in the dipole's cell, with a search for lower electronic states, in our DFT code, 2 runs (561 atoms): 43 to 51 s each on one H200.", "HSE06 single point of the host alone in the dipole's cell, with a search for lower electronic states, in our DFT code (560 atoms): 49 s on one H100.", "HSE06 single point of the defect in the dipole's cell, with a search for lower electronic states, in our DFT code (561 atoms): 53 s on one H100.", "r²SCAN relaxation of carriers that the clean core traps, in the dipole's cell, with a search for lower electronic states, in our DFT code, 2 runs (560 atoms): 529 to 591 s each on 32 vCPUs (AMD EPYC).", "dielectric-dependent r²SCAN hybrid single point of the defect in the dipole's cell, with a search for lower electronic states, in our DFT code (561 atoms): 59 s on one H200.", "dielectric-dependent r²SCAN hybrid single point of the host alone in the dipole's cell, with a search for lower electronic states, in our DFT code (560 atoms): 56 s on one H200.", "r²SCAN relaxation of the host alone in the perfect supercell, with a search for lower electronic states, in our DFT code (576 atoms): 321 s on 32 vCPUs (AMD EPYC).", "r²SCAN relaxation of the defect in the perfect supercell, with a search for lower electronic states, in our DFT code, 3 runs (577 atoms): 1,084 to 1,116 s each on 32 vCPUs (Intel Xeon).", "HSE06 single point of the defect in the perfect supercell, with a search for lower electronic states, in our DFT code, 2 runs (577 atoms): 45 to 48 s each on one H200.", "HSE06 single point of the host alone in the perfect supercell, with a search for lower electronic states, in our DFT code (576 atoms): 47 s on one H100.", "dielectric-dependent r²SCAN hybrid single point of the defect in the perfect supercell, with a search for lower electronic states, in our DFT code (577 atoms): 62 s on one H200.", "dielectric-dependent r²SCAN hybrid single point of the host alone in the perfect supercell, with a search for lower electronic states, in our DFT code (576 atoms): 56 s on one H200."]}